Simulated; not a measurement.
{"formula": "Ca2Pd2Sn3", "space_group": "C2/m", "property": "orbital make-up of the electronic states", "method": {"name": "r²SCAN, with Löwdin's projections of the states", "program": "our DFT code", "known_error": "In our tests on 61 crystals, our DFT code and VASP agreed within 0.05 eV on a centre and 1 point on a share nine times in ten, but another choice of orbitals often changes a share by 10 to 60% of itself, and typically moves a centre by 0.1 eV, or by 0.3 for an early metal's d and 0.7 for a metal's p."}, "notes": ["Our DFT code projects the states on free atoms' orbitals, made orthogonal by Löwdin's method, and our own script averages over energy, so counts and shares are approximate.", "A shell's centre is the mean energy of the middle 80% of its filled states, over all its element's atoms, and its marks are the means around their 10% and 90% points. Its count includes its share of the bonds, so a formally empty shell has one too.", "Energies are from the Fermi level, and states are counted down to −12 eV, or −17 for Sn 5s and Sn 5p. A shell may have gaps between its marks, so its centre is a mean and needn't be a level. Weight in a distant band can pull a mark far out, and the centre too.", "Densities of states are of both spins, and are converged to about 5%, except beside narrow peaks and in dips. Those at the Fermi level are averaged over about 0.1 eV, so beside a steep edge they take in its tail.", "The rest of the states lies in shells that aren't named, such as most elements' outer s, or in no orbital, as between the atoms. Most metals' empty p shells aren't projected on, so their neighbours' counts and shares take in part of that weight.", "The empty d shell of Ca is projected on for the shares, and not for the counts.", "The d shell of Ca is wide enough to take in part of the neighbours' states, so its weight at the Fermi level can be too high.", "These states are calculated without spin–orbit coupling, which would split Sn 5p."], "values": {"filled_shells": {"Pd 4d": {"electrons_per_atom": 9.4, "centre_eV": -3.47, "lower_mark_eV": -4.6, "upper_mark_eV": -2.2}, "Sn 5s": {"electrons_per_atom": 1.5, "centre_eV": -7.62, "lower_mark_eV": -9.8, "upper_mark_eV": -2.3}, "Sn 5p": {"electrons_per_atom": 3.1, "centre_eV": -2.98, "lower_mark_eV": -6.4, "upper_mark_eV": -0.6}}, "states_at_the_fermi_level_per_eV_per_atom": 0.41, "mean_states_per_eV_per_atom_in_ranges_from_the_fermi_level": {"−1.5 to 0 eV": 0.45, "−0.3 to 0 eV": 0.41, "0 to 0.3 eV": 0.41, "0 to 1.5 eV": 0.42}, "shares_at_the_fermi_level_percent": {"Sn 5p": 41, "Ca 3d": 27, "Pd 4d": 13, "Sn 5s": 5, "the rest": 14}, "states_at_the_fermi_level_per_eV_per_atom_of_its_element": {"Ca 3d": 0.39, "Pd 4d": 0.18, "Sn 5s": 0.053, "Sn 5p": 0.4}}, "structure": {"cell": {"a": 10.981, "b": 4.397, "c": 7.445, "beta": 115.55}, "sites": [["Ca", "4i", 0.3518, 0, 0.2106], ["Pd", "4i", 0.3678, 0, 0.7791], ["Sn", "2a", 0, 0, 0], ["Sn", "4i", 0.1249, 0, 0.4541]], "relaxed_in": "r²SCAN", "starting_structure": "a calculated one from the Alexandria database"}, "ground_state": {"method": "r²SCAN", "program": "our DFT code", "energy_above_hull_meV_per_atom": 71, "magnetic_order": "none"}, "notes_on_the_results": {"notes": ["Within 1.5 eV of the Fermi level the density of states, per eV and atom and averaged over about 0.1 eV, is highest (0.58) at −1.30 eV. Within 1.5 eV of the Fermi level it is lowest (0.34) at −0.40 eV."]}, "run_times": {"this_property": ["Our DFT code, r²SCAN single point with density of states, 2 runs (7 atoms, 9×9×9 k-mesh, 16×16×16 k-mesh for the density of states): 49 to 57 s each on 16 vCPUs (AMD EPYC).", "Of these, the runs added for the analysis of the shells (methods run: r²SCAN) used 13 vCPU-minutes.", "Of these, the runs added for the analysis of the Fermi level (methods run: r²SCAN) used 15 vCPU-minutes.", "A calculation may also rest on runs that weren't added for it."]}}